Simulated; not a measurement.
{"title": "On fluorinated β-Ga₂O₃(010), with 11.6 F per nm², SiBr₄ hands one Br to one Ga atom, and leaves with one of the surface's halogen atoms", "sort": "barrier of a ligand exchange", "process": "A model of a step in thermal atomic layer etching. Materials and reagents are varied systematically, so this pair needn't be a known or workable etch.", "equation": "F* + SiBr₄ → Br* + SiFBr₃", "notation": "A star marks what is bound to the surface. Each gas is the one written molecule, though some would condense or form dimers, as those of Al and Ga do strongly.", "surface": "fluorinated β-Ga₂O₃(010), with 11.6 F per nm². The reacting atom is one of the top Ga atoms, chosen for its bonds to F. It starts with 3 F and 2 O as neighbours, of which no F is terminal. Only paths that hand the ligand to that atom were searched.", "series": [{"series": "On fluorides and fluorinated surfaces, SiBr₄ hands one Br to a metal atom, and leaves with one of the surface's halogen atoms", "what_changes": "the surface", "here": "fluorinated β-Ga₂O₃(010), with 11.6 F per nm²"}, {"series": "On fluorinated β-Ga₂O₃(010), with 11.6 F per nm², a reagent hands one Br to one Ga atom, and leaves with one of the surface's halogen atoms", "what_changes": "the reagent", "here": "SiBr₄"}, {"series": "On fluorinated β-Ga₂O₃(010), with 11.6 F per nm², SiL₄ hands one L to one Ga atom, and leaves with one of the surface's halogen atoms", "what_changes": "the ligand L", "here": "Br"}], "method": {"slab": "The slab was cut from the bulk crystal, with 6 planes, of which the lowest 2 are held. Some of the top layer's O were each exchanged for two F, at places that were sought with the learned potential PET-MAD and ranked in r²SCAN+rVV10. Its back has the same ending, which is held too. For this record DFT relaxed all but the 48 held atoms of the slab's 136 (Ga₄₈O₅₆F₃₂), in a periodic cell of 11.59 by 12.21 Å at 104° (1.37 nm²) that is 27.5 Å high.", "dft": "Plane-wave PAW DFT, with a cutoff of 570 eV (around which the plane waves fade out), the Γ point alone, Gaussian smearing of 0.02 eV and a dipole correction. Each gas is one molecule in a box, at the same cutoff. Structures were converged on r²SCAN+rVV10's own forces, to 0.03 eV/Å unless a doubt says otherwise, by our optimiser, in which a learned potential only chooses the next point. Each energy is then a single point with a search for lower electronic states, magnetic ones included. The values in HSE06-D3(BJ), rev-vdW-DF2, RPBE and ωB97M-V are such single points on r²SCAN+rVV10's structures, and not those methods' own minima or saddles. RPBE has no dispersion term, so can put a state that dispersion binds, as it does a large adsorbed molecule, far too high.", "search": "Paths were searched with the potential PET-MAD (PET-MAD-S 1.6, learned from r²SCAN without spin), with D3(BJ) added. From 64 choices of reacting atoms it relaxed 198 poses with the bonds half made, tried to climb from 22 of them to saddles, and drove the bonds from 20 other starts, and found 7 paths, repeats included. The choices were of these sorts: Si goes to a terminal F that isn't bonded to that Ga atom; Si goes to a bridging F of the same Ga atom; Si goes to a bridging F that isn't bonded to that Ga atom. 3 of the lowest paths were then tried in DFT. Each saddle has a negative curvature in DFT, and was followed down on both sides. A lower path, or another reaction altogether, may exist. Any barrier between the gas and the path's start wasn't searched for in DFT. Where a path's products lie above its saddle, it was ranked mostly by their energy in the potential. The chosen path began with the reagent's centre already on the anion, so DFT also sought the way there, by drawing that bond apart. The given path starts with the steps that it found. The potential also searched for deeper bound states, from about 30 starts in which the ligand had already passed.", "zero_point_terms": "They are harmonic, from the vibrations of 16 atoms at and around the reacting bonds, with all the others held.", "warnings": "The optimiser's points go through the program's interface for dynamics, which can warn of a trajectory's energy whenever the search jumps to an unrelated structure. A real change of electronic state at a given structure shows against its single point, and is then listed as a doubt."}, "known_errors": ["This sort missed our check against the temperatures at which chlorosilanes begin to exchange Cl for F on fluoride powders, which tests only an order. Over 14 cases, the path's highest point over the free reagent in r²SCAN+rVV10 put 16 of 22 like pairs (73%) in the measured order, where the mark was 75% and chance gives 50%. No other reagent or sort of surface was tested. Si(CH₃)₄, which doesn't react, lay above SiCl₄ on 5 of the 5 fluorides that have both values, where the mark was 5 of 6. No single step's measured barrier was found.", "A search with twice the effort and another seed led DFT to a highest saddle or a product over 0.1 eV lower in 8 of 28 repeated cases (by up to 1.19 eV), and to another sort of outcome in 3. On bare oxides alone, it found a lower one in 4 of 7. A finer k-mesh changed 14 cases' energies by 0.003 eV on average (0.4% of their mean size), and by at most 0.01.", "Molecules and crystals passed our check of the changes between like cases, against measured or tabulated enthalpies, which include the vibrations that these energies lack. r²SCAN+rVV10's mean errors, with their shares of the enthalpies' mean size, were 0.17 eV (5%) for 19 sublimations of halides, 0.10 eV (9%) for 13 gaseous dimers and adducts, 0.31 eV (33%) for 9 gas reactions that each exchange two to four F for Cl (half of it from InF₃ alone) and 0.33 eV (35%) for 4 reactions that form gaseous acetylacetonates. In the first two groups its values mostly lie above the enthalpies. On r²SCAN+rVV10's structures the four shares were 4, 8, 50 and 52% in HSE06-D3(BJ); 11, 10, 39 and 46% in rev-vdW-DF2; 43, 42, 41 and 53% in RPBE; 4, 5, 35 and 24% in ωB97M-V.", "Energies are electronic ones, extrapolated to no smearing, with no zero-point, thermal or entropy terms and no spin–orbit coupling. They hold for this slab and coverage, and the slab's size wasn't varied for this case."], "doubts": ["Some of these results are doubtful; see the notes after them."], "reacting_bonds": {"site_and_mechanism": "Si goes to a bridging F of the same Ga atom", "bonds_to_form": ["Br140–Ga125", "Si137–F131"], "bonds_to_break": ["Si137–Br140"], "bonds_free_to_break_or_stay": ["F131–Ga125", "F131–Ga127"]}, "outcome": "Two saddles were found on the path. Off this path, a larger rise is the leaving molecule's desorption (with any later settling of the surface), after the exchange, from the most strongly bound state that a separate search found.", "values": [{"quantity": "barrier, for a part of the step", "definition": "The energy of saddle 1 less that of the adsorbed complex. It's the path's largest rise from a minimum to a later saddle. The path itself starts 0.18 eV above the latter, and no barrier between those two was calculated. Each method takes its own largest such value, among the sound states that it calculated, so in rev-vdW-DF2, RPBE and ωB97M-V it's from the adsorbed complex to saddle 2.", "eV": {"r²SCAN+rVV10": 0.7, "HSE06-D3(BJ)": 0.71, "rev-vdW-DF2": 0.66, "RPBE": 0.69, "ωB97M-V": 0.73}, "agreement": "The slab's 4 methods with dispersion span 0.07 eV, or 10% of r²SCAN+rVV10's value.", "zero_point_term_to_add_eV": {"r²SCAN+rVV10": -0.01}}, {"quantity": "saddle's energy from the gas, for a part of the step", "definition": "The energy of saddle 1 less that of the reactants apart. It's negative where the saddle lies below the gas's level. Each method takes its own largest such value, among the sound states that it calculated, so in rev-vdW-DF2, RPBE and ωB97M-V it's from the reactants apart to saddle 2.", "eV": {"r²SCAN+rVV10": -0.23, "HSE06-D3(BJ)": -0.24, "rev-vdW-DF2": -0.01, "RPBE": 1.32, "ωB97M-V": -0.13}, "agreement": "The slab's 4 methods with dispersion agree on the sign, and span 0.23 eV, or 100% of r²SCAN+rVV10's value. RPBE, without dispersion, has the opposite sign to r²SCAN+rVV10.", "zero_point_term_to_add_eV": {"r²SCAN+rVV10": 0.01}}, {"quantity": "reverse barrier, for a part of the step", "definition": "The energy of saddle 1 less that of the path's end. It's the largest such rise on the way back from the path's end. Each method takes its own largest such value, among the sound states that it calculated, so in rev-vdW-DF2, RPBE and ωB97M-V it's from the path's end to saddle 2.", "eV": {"r²SCAN+rVV10": 1.41, "HSE06-D3(BJ)": 1.46, "rev-vdW-DF2": 1.36, "RPBE": 1.54, "ωB97M-V": 1.5}, "agreement": "The slab's 4 methods with dispersion span 0.14 eV, or 10% of r²SCAN+rVV10's value.", "zero_point_term_to_add_eV": {"r²SCAN+rVV10": -0.02}}, {"quantity": "largest rise, for a part of the step", "definition": "Each method's own largest rise from one state to a later one, between the reactants and the products, among the path's states that it calculated. In r²SCAN+rVV10 it's from the adsorbed complex to saddle 1.", "eV": {"r²SCAN+rVV10": 0.7, "HSE06-D3(BJ)": 0.71, "rev-vdW-DF2": 0.66, "RPBE": 1.32, "ωB97M-V": 0.73}, "agreement": "The slab's 4 methods with dispersion span 0.07 eV, or 10% of r²SCAN+rVV10's value.", "zero_point_term_to_add_eV": {"r²SCAN+rVV10": -0.01}}, {"quantity": "adsorption energy", "definition": "The energy of the adsorbed complex less that of the reactants apart. It's negative where the gas binds. That state is a chemically bound adduct, with Si137–F134 formed. Only places near the reacting sites were searched.", "eV": {"r²SCAN+rVV10": -0.93, "HSE06-D3(BJ)": -0.95, "rev-vdW-DF2": -0.68, "RPBE": 0.63, "ωB97M-V": -0.86}, "agreement": "The slab's 4 methods with dispersion agree on the sign, and span 0.27 eV, or 29% of r²SCAN+rVV10's value. RPBE, without dispersion, has the opposite sign to r²SCAN+rVV10.", "zero_point_term_to_add_eV": {"r²SCAN+rVV10": 0.02}}, {"quantity": "reaction energy", "definition": "The energy of the products apart less that of the reactants apart. It's negative where the step releases energy. The surface after was relaxed from this path's end, and may not be in its lowest form.", "eV": {"r²SCAN+rVV10": -0.97, "HSE06-D3(BJ)": -1.02, "rev-vdW-DF2": -0.94, "RPBE": -0.75, "ωB97M-V": -0.95}, "agreement": "The slab's 4 methods with dispersion agree on the sign, and span 0.08 eV, or 8% of r²SCAN+rVV10's value. RPBE, without dispersion, has the same sign as r²SCAN+rVV10.", "zero_point_term_to_add_eV": {"r²SCAN+rVV10": 0.01}}, {"quantity": "reaction energy before anything leaves", "definition": "The energy of the path's end less that of the reactants apart.", "eV": {"r²SCAN+rVV10": -1.64, "HSE06-D3(BJ)": -1.7, "rev-vdW-DF2": -1.37, "RPBE": -0.21, "ωB97M-V": -1.63}, "agreement": "The slab's 4 methods with dispersion agree on the sign, and span 0.33 eV, or 20% of r²SCAN+rVV10's value. RPBE, without dispersion, has the same sign as r²SCAN+rVV10.", "zero_point_term_to_add_eV": {"r²SCAN+rVV10": 0.03}}, {"quantity": "desorption energy of what leaves", "definition": "The energy of the products apart less that of the path's end. It includes the surface's relaxation afterwards, and no barrier to it was searched for.", "eV": {"r²SCAN+rVV10": 0.68, "HSE06-D3(BJ)": 0.68, "rev-vdW-DF2": 0.44, "RPBE": -0.54, "ωB97M-V": 0.69}, "agreement": "The slab's 4 methods with dispersion agree on the sign, and span 0.25 eV, or 37% of r²SCAN+rVV10's value. RPBE, without dispersion, has the opposite sign to r²SCAN+rVV10.", "zero_point_term_to_add_eV": {"r²SCAN+rVV10": -0.01}}, {"quantity": "reaction energy once the surface has settled", "definition": "The same equation's energy, with the surface after in the lowest form that a separate search found for the ligand on that atom. It was relaxed by DFT, at a cutoff of 570 eV throughout, and no path to it was calculated. This record's doubts don't cover that form.", "eV": {"r²SCAN+rVV10": -1.14, "rev-vdW-DF2": -1.07, "RPBE": -0.85, "HSE06-D3(BJ)": -1.19, "ωB97M-V": -1.12}, "agreement": "The slab's 4 methods with dispersion agree on the sign, and span 0.12 eV, or 11% of r²SCAN+rVV10's value. RPBE, without dispersion, has the same sign as r²SCAN+rVV10."}, {"quantity": "energy of the deepest bound state that a separate search found", "definition": "From the reactants apart. The potential proposed it, and DFT relaxed it. The way into it wasn't calculated. In it the exchange is done, and the molecule that is to leave is still adsorbed. It has the bonds Ga125–Br138 2.48, Ga126–Br138 2.49, Ga128–F132 2.17, F132–Si137 1.62, Si137–Br139 2.16, Si137–Br140 2.18 and Si137–Br141 2.18 Å.", "eV": {"r²SCAN+rVV10": -1.96, "HSE06-D3(BJ)": -2.0, "rev-vdW-DF2": -1.62, "RPBE": -0.43, "ωB97M-V": -1.93}, "agreement": "The slab's 4 methods with dispersion agree on the sign, and span 0.38 eV, or 19% of r²SCAN+rVV10's value. RPBE, without dispersion, has the same sign as r²SCAN+rVV10."}, {"quantity": "rise from that state", "definition": "The energy of the leaving gas and the surface that this state leaves (which is lower than the surface after the step), less that state's. It is the leaving molecule's desorption (with any later settling of the surface), after the exchange, from the most strongly bound state that a separate search found. It matters only if the molecule reaches that state. The other values count from the path's own states.", "eV": {"r²SCAN+rVV10": 0.82, "HSE06-D3(BJ)": 0.8, "rev-vdW-DF2": 0.55, "RPBE": -0.42, "ωB97M-V": 0.81}, "agreement": "The slab's 4 methods with dispersion span 0.27 eV, or 33% of r²SCAN+rVV10's value. RPBE, without dispersion, has the opposite sign to r²SCAN+rVV10."}], "notes": ["Where two minima follow each other on the path, the saddle between them wasn't located. They can differ in conformation or in bonding.", "No rate is given, since the barrier or the vibrations that were calculated don't support one."], "states": {"about": "All of these are r²SCAN+rVV10's, unless a key names another method. An atom's number is its place in the cell, and a bonded neighbour is any atom within about 1.3 times the sum of the covalent radii, which at a saddle can be a mere contact. Energies count from the surface before the step, with any arriving gas far away. An imaginary wavenumber is from DFT's curvature along a direction that the optimiser's model gave, so its size is a lower limit. A slab's gap and edges are those of the whole thin slab at its k-points, surface states and underside included, so they aren't the material's own. Where a molecule has no bound empty level, its LUMO is a state of its box. The dipole is the whole cell's, and is positive where its positive end is on top.", "in_order": [{"state": "the surface before the step", "is": "a minimum", "lengths_Å": {"F131–Ga125": 1.94, "F131–Ga127": 1.94}, "bonded_neighbours_Å": {"Ga125": "O102 1.85, O116 1.87, F109 1.93, F131 1.94, F129 1.98", "Ga127": "O103 1.85, O114 1.87, F111 1.93, F131 1.94, F130 1.98", "F131": "Ga125 1.94, Ga127 1.94"}, "bader_charges_e": {"Ga125": 2.11, "Ga127": 2.11, "F131": -0.74}, "gap_eV": {"r²SCAN+rVV10": 3.34, "HSE06-D3(BJ)": 4.58}, "band_edges_from_the_vacuum_eV": {"r²SCAN+rVV10": {"highest_filled": -8.92, "lowest_empty": -5.59}, "HSE06-D3(BJ)": {"highest_filled": -9.83, "lowest_empty": -5.24}}, "dipole_e_Å": 0.0}, {"state": "the arriving gas", "is": "a molecule of SiBr₄", "lengths_Å": {"Si137–Br140": 2.19}, "bonded_neighbours_Å": {"Si137": "Br140 2.19, Br139 2.19, Br138 2.19, Br141 2.19", "Br140": "Si137 2.19"}, "bader_charges_e": {"Si137": 2.72, "Br140": -0.68}, "homo_lumo_gap_eV": {"r²SCAN+rVV10": 5.37, "HSE06-D3(BJ)": 6.11}}, {"state": "the adsorbed complex", "is": "a minimum off the path, the lowest that was found with the gas whole, which may lie at another site", "energy_eV": -0.93, "lengths_Å": {"Si137–Br140": 2.27, "Si137–F134": 1.82, "Br138–Ga118": 2.58}, "bonded_neighbours_Å": {"Ga118": "O116 1.86, O90 1.90, O106 1.98, F134 1.95, F122 1.97, Br138 2.58", "F134": "Si137 1.82, Ga118 1.95", "Si137": "F134 1.82, Br139 2.19, Br140 2.27, Br141 2.32, Br138 2.34", "Br138": "Si137 2.34, Ga118 2.58", "Br140": "Si137 2.27"}, "bader_charges_e": {"Ga118": 2.02, "F134": -0.85, "Si137": 2.75, "Br138": -0.55, "Br140": -0.65, "sum over the atoms from the gas": 0.36}, "gap_eV": {"r²SCAN+rVV10": 2.26, "HSE06-D3(BJ)": 3.14}, "dipole_e_Å": 0.25, "other_bonds_since_the_reactants": "Ga118–Br138, Ga125–Br141 and F134–Si137 formed"}, {"state": "the path's start", "is": "a minimum", "energy_eV": -0.75, "lengths_Å": {"Br140–Ga125": 4.34, "Si137–F131": 3.37, "Si137–Br140": 2.18, "F131–Ga125": 1.89, "F131–Ga127": 1.99}, "other_bonds_since_the_reactants": "Ga127–Br139 formed"}, {"state": "saddle 1", "is": "a saddle", "energy_eV": -0.23, "lengths_Å": {"Br140–Ga125": 2.87, "Si137–F131": 2.03, "Si137–Br140": 2.27, "F131–Ga125": 1.91, "F131–Ga127": 2.32}, "angles_deg": {"Si137–Br140–Ga125": 85, "F131–Ga125–Br140": 66, "Br140–Si137–F131": 78, "Ga125–F131–Si137": 125, "Ga127–F131–Si137": 117}, "imaginary_wavenumber_per_cm": 80, "bonded_neighbours_Å": {"Ga125": "O102 1.88, O116 1.88, F109 1.89, F131 1.91, F129 2.01, Br140 2.87", "Ga127": "O114 1.87, O103 1.89, F111 1.90, F130 2.07, F131 2.32, Br139 2.55", "F131": "Ga125 1.91, Ga127 2.32, Si137 2.03", "Si137": "F131 2.03, Br141 2.19, Br138 2.23, Br140 2.27, Br139 2.33", "Br140": "Si137 2.27, Ga125 2.87"}, "bader_charges_e": {"Ga125": 2.08, "Ga127": 2.0, "F131": -0.83, "Si137": 2.71, "Br140": -0.58}, "gap_eV": {"r²SCAN+rVV10": 2.8, "HSE06-D3(BJ)": 3.67}, "dipole_e_Å": 0.33, "other_bonds_since_the_reactants": "Ga127–Br139 formed"}, {"state": "intermediate 1", "is": "a minimum", "energy_eV": -0.26, "lengths_Å": {"Br140–Ga125": 2.72, "Si137–F131": 1.81, "Si137–Br140": 2.3, "F131–Ga125": 1.96, "F131–Ga127": 2.56}, "other_bonds_since_the_reactants": "Ga127–Br139 formed"}, {"state": "saddle 2", "is": "a saddle", "energy_eV": -0.24, "lengths_Å": {"Br140–Ga125": 2.61, "Si137–F131": 1.76, "Si137–Br140": 2.36, "F131–Ga125": 2.08, "F131–Ga127": 2.33}, "angles_deg": {"Si137–Br140–Ga125": 85, "F131–Ga125–Br140": 69, "Br140–Si137–F131": 80, "Ga125–F131–Si137": 121, "Ga127–F131–Si137": 121}, "imaginary_wavenumber_per_cm": 16, "bonded_neighbours_Å": {"Ga125": "F109 1.88, F129 2.02, F131 2.08, O116 1.89, O102 1.90, Br140 2.61", "Ga127": "F111 1.88, F130 2.06, F131 2.33, O114 1.88, O103 1.90, Br139 2.50", "F131": "Si137 1.76, Ga125 2.08, Ga127 2.33", "Si137": "F131 1.76, Br141 2.19, Br138 2.22, Br140 2.36, Br139 2.43", "Br140": "Si137 2.36, Ga125 2.61"}, "bader_charges_e": {"Ga125": 2.03, "Ga127": 1.99, "F131": -0.88, "Si137": 2.75, "Br140": -0.53}, "gap_eV": {"r²SCAN+rVV10": 2.88, "HSE06-D3(BJ)": 3.77}, "dipole_e_Å": 0.39, "other_bonds_since_the_reactants": "Ga127–Br139 formed"}, {"state": "intermediate 2", "is": "a minimum", "energy_eV": -0.28, "lengths_Å": {"Br140–Ga125": 2.43, "Si137–F131": 1.69, "Si137–Br140": 2.62, "F131–Ga125": 2.59, "F131–Ga127": 2.05}, "other_bonds_since_the_reactants": "Ga127–Br139 formed"}, {"state": "the path's end", "is": "a minimum", "energy_eV": -1.64, "lengths_Å": {"Br140–Ga125": 2.41, "Si137–F131": 1.6, "Si137–Br140": 4.41, "F131–Ga125": 5.04, "F131–Ga127": 2.35}, "bonded_neighbours_Å": {"Ga125": "O102 1.86, O116 1.89, F109 1.89, F129 2.06, Br140 2.41", "Ga127": "O103 1.88, O114 1.88, F111 1.92, F130 2.01, F131 2.35, Br140 2.53", "F131": "Si137 1.60, Ga127 2.35", "Si137": "F131 1.60, Br141 2.17, Br138 2.18, Br139 2.18", "Br140": "Ga125 2.41, Ga127 2.53"}, "bader_charges_e": {"Ga125": 1.96, "Ga127": 2.0, "F131": -0.88, "Si137": 2.93, "Br140": -0.42}, "gap_eV": {"r²SCAN+rVV10": 3.01, "HSE06-D3(BJ)": 3.9}, "dipole_e_Å": 0.47, "other_bonds_since_the_reactants": "Ga127–Br140 formed"}, {"state": "the surface after the step", "is": "a minimum", "lengths_Å": {"Br140–Ga125": 2.47}, "bonded_neighbours_Å": {"Ga125": "O102 1.86, O116 1.89, F109 1.90, F129 2.03, Br140 2.47", "Ga127": "O103 1.86, O114 1.89, F111 1.90, F130 2.02, Br140 2.48", "Br140": "Ga125 2.47, Ga127 2.48"}, "bader_charges_e": {"Ga125": 1.97, "Ga127": 1.97, "Br140": -0.41}, "gap_eV": {"r²SCAN+rVV10": 3.16, "HSE06-D3(BJ)": 4.22}, "band_edges_from_the_vacuum_eV": {"r²SCAN+rVV10": {"highest_filled": -8.58, "lowest_empty": -5.42}, "HSE06-D3(BJ)": {"highest_filled": -9.29, "lowest_empty": -5.08}}, "dipole_e_Å": 0.09, "other_bonds_since_the_reactants": "Ga127–Br140 formed"}, {"state": "the leaving gas", "is": "a molecule of SiBr₃F", "lengths_Å": {"Si137–F131": 1.58}, "bonded_neighbours_Å": {"F131": "Si137 1.58", "Si137": "F131 1.58, Br139 2.18, Br138 2.18, Br141 2.18"}, "bader_charges_e": {"F131": -0.86, "Si137": 2.94}, "homo_lumo_gap_eV": {"r²SCAN+rVV10": 5.86, "HSE06-D3(BJ)": 6.57}}]}, "structures": {"about": "Positions in Å of the reacting groups and the atoms that hold them, with the vacuum along +z. The minima and saddles are r²SCAN+rVV10's. The slab is periodic in its plane, so two bonded atoms may be printed a cell apart.", "the path's start": "O102 4.33 -0.01 13.61; O103 1.46 -0.02 13.71; F109 5.70 2.16 14.81; F111 0.07 -2.12 14.84; O114 2.92 -2.13 14.86; O116 2.88 2.12 14.84; Ga125 4.28 0.93 15.21; Ga127 1.54 -0.95 15.34; F129 5.82 0.01 16.08; F130 -0.11 0.09 16.09; F131 3.00 0.02 16.26; Si137 3.23 -2.10 18.86; Br138 2.77 -3.27 20.65; Br139 1.22 -1.78 17.89; Br140 4.03 -0.14 19.41; Br141 4.68 -3.17 17.62", "saddle 1": "O102 4.35 0.05 13.67; O103 1.45 -0.04 13.74; F109 5.74 2.27 14.79; F111 0.00 -2.20 14.84; O114 2.88 -2.13 14.83; O116 2.86 2.09 14.92; Ga125 4.38 1.04 15.27; Ga127 1.43 -1.06 15.33; F129 6.00 0.11 16.03; F130 -0.15 0.07 16.03; F131 3.34 -0.19 16.31; Si137 3.55 -0.48 18.31; Br138 3.22 -0.45 20.52; Br139 1.45 -1.37 17.86; Br140 4.26 1.67 18.08; Br141 5.02 -2.08 18.00", "saddle 2": "O102 4.35 0.08 13.74; O103 1.44 -0.06 13.75; F109 5.80 2.28 14.79; F111 -0.03 -2.25 14.82; O114 2.90 -2.12 14.88; O116 2.86 2.11 14.93; Ga125 4.42 1.12 15.32; Ga127 1.37 -1.11 15.33; F129 5.97 0.03 16.02; F130 -0.17 0.06 16.04; F131 3.15 -0.10 16.44; Si137 3.35 -0.28 18.18; Br138 2.60 0.33 20.18; Br139 1.37 -1.62 17.78; Br140 4.49 1.77 17.85; Br141 4.87 -1.85 18.35", "the path's end": "O102 4.35 0.02 13.66; O103 1.45 -0.02 13.68; F109 5.72 2.18 14.83; F111 0.06 -2.16 14.79; O114 2.90 -2.10 14.87; O116 2.89 2.10 14.81; Ga125 4.34 0.97 15.26; Ga127 1.46 -0.96 15.31; F129 5.97 0.03 16.10; F130 -0.12 0.02 16.08; F131 0.86 -2.06 17.30; Si137 -0.03 -2.86 18.35; Br138 -1.46 -1.41 19.13; Br139 -1.08 -4.49 17.34; Br140 2.98 0.08 17.05; Br141 1.30 -3.61 19.88", "the deeper bound state": "O102 4.31 0.01 13.66; O103 1.46 0.01 13.60; F109 5.68 2.11 14.78; F111 0.11 -2.19 14.78; O114 2.92 -2.10 14.85; O116 2.82 2.14 14.86; Ga125 4.16 0.94 15.27; Ga126 7.43 -0.95 15.26; Ga127 1.51 -0.93 15.20; Ga128 -1.51 0.95 15.28; F130 0.03 -0.06 16.05; F131 2.74 0.03 16.28; F132 -1.21 1.89 17.21; Si137 -0.34 2.66 18.34; Br138 5.79 0.00 16.88; Br139 -1.74 3.49 19.75; Br140 0.90 1.11 19.23; Br141 0.92 4.19 17.43"}, "notes_on_the_results": {"doubts": ["Si137–Br140 parted between intermediate 2 and the path's end, where no saddle was located, so the saddles given are those of other parts of the step."]}, "run_times": ["search for a molecule's low forms with the learned potential OrbMol-v2, 2 runs (5 atoms): 10 to 11 s each on 8 vCPUs (AMD EPYC, Intel Xeon).", "search for the step's paths with the learned potential PET-MAD and D3(BJ) (141 atoms): 5,892 s on 16 vCPUs (AMD EPYC).", "r²SCAN+rVV10 relaxation, with the learned potential PET-MAD choosing the steps, 11 runs (136 to 141 atoms): 41 to 185 s each on 16 vCPUs (AMD EPYC, Intel Xeon).", "r²SCAN+rVV10 single point, with a search for lower electronic states, 17 runs (136 to 141 atoms): 73 to 364 s each on 16 vCPUs (AMD EPYC, Intel Xeon).", "r²SCAN+rVV10 relaxation of a molecule in the DFT code, with the learned potential PET-MAD choosing the steps, 3 runs (5 atoms): 20 to 84 s each on 8 vCPUs (AMD EPYC, Intel Xeon).", "r²SCAN+rVV10 single point of a molecule in the DFT code, with a search for lower electronic states, 5 runs (5 atoms): 25 to 116 s each on 8 vCPUs (AMD EPYC, Intel Xeon).", "r²SCAN+rVV10 search for saddles and their ends in the DFT code, with the learned potential PET-MAD choosing the steps, 2 runs (141 atoms): 765 to 6,265 s each on 16 vCPUs (Intel Xeon).", "rev-vdW-DF2 single point of a molecule in the DFT code, with a search for lower electronic states, 4 runs (5 atoms): 20 to 42 s each on 8 vCPUs (AMD EPYC, AMD EPYC 9755, Intel Xeon).", "RPBE single point of a molecule in the DFT code, with a search for lower electronic states, 4 runs (5 atoms): 9 to 19 s each on 8 vCPUs (AMD EPYC, AMD EPYC 9755, Intel Xeon).", "HSE06-D3(BJ) single point of a molecule in the DFT code, with a search for lower electronic states, 2 runs (5 atoms): 27 to 95 s each on 8 vCPUs (Intel Xeon).", "ωB97M-V single point of a molecule in the DFT code, with a search for lower electronic states, 2 runs (5 atoms): 99 to 120 s each on 8 vCPUs (AMD EPYC 9755, Intel Xeon).", "rev-vdW-DF2 single point, with a search for lower electronic states, 5 runs (136 to 141 atoms): 44 to 129 s each on 16 vCPUs (AMD EPYC, Intel Xeon).", "RPBE single point, with a search for lower electronic states, 5 runs (136 to 141 atoms): 32 to 85 s each on 16 vCPUs (AMD EPYC, Intel Xeon).", "HSE06-D3(BJ) single point, with a search for lower electronic states, 3 runs (136 atoms): 14 to 18 s each on one H200.", "ωB97M-V single point, with a search for lower electronic states, 3 runs (136 to 141 atoms): 35 to 45 s each on one H100.", "rev-vdW-DF2 single points on 5 structures in the DFT code, with a search for lower electronic states (141 atoms): 888 s on 16 vCPUs (Intel Xeon).", "RPBE single points on 5 structures in the DFT code, with a search for lower electronic states (141 atoms): 619 s on 16 vCPUs (Intel Xeon).", "HSE06-D3(BJ) single points on 5 structures in the DFT code, with a search for lower electronic states (141 atoms): 91 s on one H100.", "ωB97M-V single points on 5 structures in the DFT code, with a search for lower electronic states (141 atoms): 189 s on one H100.", "r²SCAN+rVV10 force constants by finite differences in the DFT code, 6 runs (136 to 141 atoms): 645 to 3,026 s each on 16 vCPUs (AMD EPYC, Intel Xeon).", "r²SCAN+rVV10 force constants by finite differences in the DFT code, 2 runs (5 atoms): 205 to 406 s each on 8 vCPUs (Intel Xeon).", "search for bound states with the learned potential PET-MAD and D3(BJ) (141 atoms): 500 s on 16 vCPUs (AMD EPYC).", "HSE06-D3(BJ) single point, with a search for lower electronic states, 2 runs (136 to 141 atoms): 19 to 22 s each on one H100.", "ωB97M-V single point, with a search for lower electronic states, 2 runs (136 atoms): 35 to 46 s each on one H200.", "search for low forms with the learned potential PET-MAD and D3(BJ) (136 atoms): 1,212 s on 16 vCPUs (AMD EPYC).", "r²SCAN+rVV10 relaxation of a molecule in the DFT code, with the learned potential OrbMol-v2 choosing the steps, 2 runs (5 atoms): 16 to 17 s each on 16 vCPUs (AMD EPYC).", "HSE06-D3(BJ) single point of a molecule in the DFT code, with a search for lower electronic states, 2 runs (5 atoms): 11 s each on one H200.", "ωB97M-V single point of a molecule in the DFT code, with a search for lower electronic states (5 atoms): 17 s on one H100.", "ωB97M-V single point of a molecule in the DFT code, with a search for lower electronic states (5 atoms): 17 s on one H200."]}